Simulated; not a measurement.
{"material": "amorphous Mg₀.₆Si₀.₄O₁.₀₂N₀.₂₅ on 4H-SiC", "family": "amorphous insulators on GaN and silicon carbide", "design": {"channel": "4H-SiC", "host": "Mg", "guest": "Si", "share": 0.4, "nitrogen": 0.2}, "what": "one periodic stack of amorphous Mg₀.₆Si₀.₄O₁.₀₂N₀.₂₅ and 4H-SiC(0001), with two interfaces", "formula": "Mg32C120H24N16O62Si141", "method": "Quenched from the melt with the learned potential PET-MAD, and partly relaxed in r²SCAN with the channel's inner planes held. The barriers use this stack's line-up, HSE06 edges for the channel, and dielectric-dependent PBE0 edges for the vibrating glass. The channel is two mirrored halves, whose backs are capped with hydrogen and face each other across a gap.", "check_against_measurements": {"summary": "Barriers for holes were compared with 18 photoemission values from three groups, mostly of simple oxides on GaN. A change of insulator within one group's values was 0.63 eV off, against 1.03 eV for predicting no change, but among the metal oxides alone it was hardly better than predicting no change. Barriers for electrons failed the same check (1.6 eV off, no better than no change), and oxynitrides, the interface's own dipole and the other properties are unchecked.", "properties": {"barrier for holes": {"bar": "missed, with an error in a change of 0.63 eV, where 0.5 was allowed and predicting no change gives 1.03", "least_change_taken_as_resolved": "0.65 eV"}}, "failed": {"barrier for electrons": "an error in a change of 1.63 eV, against a bar of 0.50 and 1.60 for predicting no change"}}, "known_limit": "Against 12 measured cases on GaN and SiC, ten of this method's conduction edges were within about 0.8 eV, as often high as low. MgO's was about 3 eV too low, and that of an oxide of Al and Ti 1.5 eV too high. So a change in the barrier for electrons between insulators was no better than predicting none.", "caveats": ["By our own rule, a cell is partly crystallised if its cations' strongest Bragg peak is over half a perfect crystal's. Glassy ones have 0.15 to 0.4 of it, and some lie between.", "The hybrid's gaps of these glasses can miss those of real films by about 2 eV either way. Silica's is 9.9 eV against a measured 8.9 (Afanas'ev and Stesmans, 2000), and MgO's barriers on GaN are 2.3 eV for holes and 0.1 for electrons, against a measured 1.2 and 2.8 (Supardan and colleagues, 2019)."], "why_null": "On GaN, this method put the conduction edge about 3 eV too low for MgO, and 1.5 eV too high for an oxide of Al and Ti, so it gives no barrier for electrons for insulators like those.", "quench_ps": 13.8, "partly_crystallised": false, "strongest_bragg_peak_of_the_cations": 0.264, "barriers_ev": {"electrons": null, "holes": 1.44}, "r2scan_gap_at_one_k_point_ev": 1.958, "largest_force_left_ev_angstrom": 0.123, "structure_from_learned_potential": {"lattice_angstrom": [[9.228, 5.328, 0.0], [-9.228, 5.328, 0.0], [0.0, 0.0, 46.278]], "sites_fractional": [["Si", 0.0001, 0.4957, 0.5916], ["Si", 0.1689, 0.8316, 0.5885], ["Si", 0.0006, 0.9984, 0.5888], ["Si", 0.1711, 0.3368, 0.5914], ["Si", 0.3375, 0.6648, 0.5909], ["Si", 0.3337, 0.1663, 0.5929], ["Si", 0.5025, 0.5015, 0.5948], ["Si", 0.6691, 0.8367, 0.5963], ["Si", 0.504, 0.0005, 0.5921], ["Si", 0.6687, 0.3353, 0.5935], ["Si", 0.838, 0.6692, 0.5924], ["Si", 0.8339, 0.1677, 0.5918], ["C", 0.1679, 0.6634, 0.5786], ["C", 0.3371, 0.0013, 0.579], ["C", 0.1687, 0.1667, 0.5784], ["C", 0.3388, 0.5003, 0.5774], ["C", 0.5038, 0.8346, 0.5791], ["C", 0.5009, 0.3338, 0.5802], ["C", 0.67, 0.6694, 0.5813], ["C", 0.8331, 0.9997, 0.5791], ["C", 0.6671, 0.168, 0.5782], ["C", 0.8356, 0.502, 0.5791], ["C", 0.0011, 0.8316, 0.5767], ["C", 0.0012, 0.3318, 0.578], ["Si", 0.1665, 0.6653, 0.5374], ["Si", 0.3348, 0.001, 0.5376], ["Si", 0.1675, 0.1673, 0.5375], ["Si", 0.3348, 0.5, 0.5375], ["Si", 0.5015, 0.8336, 0.5381], ["Si", 0.5, 0.3337, 0.5386], ["Si", 0.6667, 0.6674, 0.5389], ["Si", 0.8323, 0.9997, 0.5379], ["Si", 0.6665, 0.167, 0.5378], ["Si", 0.8334, 0.5003, 0.5379], ["Si", 0.9994, 0.8323, 0.5366], ["Si", 0.9999, 0.3329, 0.5375], ["C", 0.1667, 0.5, 0.5243], ["C", 0.3333, 0.8333, 0.5243], ["C", 0.1667, 1.0, 0.5243], ["C", 0.3333, 0.3333, 0.5243], ["C", 0.5, 0.6667, 0.5243], ["C", 0.5, 0.1667, 0.5243], ["C", 0.6667, 0.5, 0.5243], ["C", 0.8333, 0.8333, 0.5243], ["C", 0.6667, 1.0, 0.5243], ["C", 0.8333, 0.3333, 0.5243], ["C", 0.0, 0.6667, 0.5243], ["C", 0.0, 0.1667, 0.5243], ["Si", 0.1667, 0.5, 0.4834], ["Si", 0.3333, 0.8333, 0.4834], ["Si", 0.1667, 1.0, 0.4834], ["Si", 0.3333, 0.3333, 0.4834], ["Si", 0.5, 0.6667, 0.4834], ["Si", 0.5, 0.1667, 0.4834], ["Si", 0.6667, 0.5, 0.4834], ["Si", 0.8333, 0.8333, 0.4834], ["Si", 0.6667, 1.0, 0.4834], ["Si", 0.8333, 0.3333, 0.4834], ["Si", 0.0, 0.6667, 0.4834], ["Si", 0.0, 0.1667, 0.4834], ["C", 0.1667, 0.6667, 0.4697], ["C", 0.3333, 0.0, 0.4697], ["C", 0.1667, 0.1667, 0.4697], ["C", 0.3333, 0.5, 0.4697], ["C", 0.5, 0.8333, 0.4697], ["C", 0.5, 0.3333, 0.4697], ["C", 0.6667, 0.6667, 0.4697], ["C", 0.8333, 0.0, 0.4697], ["C", 0.6667, 0.1667, 0.4697], ["C", 0.8333, 0.5, 0.4697], ["C", 0.0, 0.8333, 0.4697], ["C", 0.0, 0.3333, 0.4697], ["Si", 0.1667, 0.6667, 0.4289], ["Si", 0.3333, 0.0, 0.4289], ["Si", 0.1667, 0.1667, 0.4289], ["Si", 0.3333, 0.5, 0.4289], ["Si", 0.5, 0.8333, 0.4289], ["Si", 0.5, 0.3333, 0.4289], ["Si", 0.6667, 0.6667, 0.4289], ["Si", 0.8333, 0.0, 0.4289], ["Si", 0.6667, 0.1667, 0.4289], ["Si", 0.8333, 0.5, 0.4289], ["Si", 0.0, 0.8333, 0.4289], ["Si", 0.0, 0.3333, 0.4289], ["C", 1.0, 0.5, 0.4155], ["C", 0.1667, 0.8333, 0.4155], ["C", 0.0, 0.0, 0.4155], ["C", 0.1667, 0.3333, 0.4155], ["C", 0.3333, 0.6667, 0.4155], ["C", 0.3333, 0.1667, 0.4155], ["C", 0.5, 0.5, 0.4155], ["C", 0.6667, 0.8333, 0.4155], ["C", 0.5, 1.0, 0.4155], ["C", 0.6667, 0.3333, 0.4155], ["C", 0.8333, 0.6667, 0.4155], ["C", 0.8333, 0.1667, 0.4155], ["Si", 1.0, 0.5, 0.3745], ["Si", 0.1667, 0.8333, 0.3745], ["Si", 0.0, 0.0, 0.3745], ["Si", 0.1667, 0.3333, 0.3745], ["Si", 0.3333, 0.6667, 0.3745], ["Si", 0.3333, 0.1667, 0.3745], ["Si", 0.5, 0.5, 0.3745], ["Si", 0.6667, 0.8333, 0.3745], ["Si", 0.5, 1.0, 0.3745], ["Si", 0.6667, 0.3333, 0.3745], ["Si", 0.8333, 0.6667, 0.3745], ["Si", 0.8333, 0.1667, 0.3745], ["C", 0.1667, 0.6667, 0.3609], ["C", 0.3333, 0.0, 0.3609], ["C", 0.1667, 0.1667, 0.3609], ["C", 0.3333, 0.5, 0.3609], ["C", 0.5, 0.8333, 0.3609], ["C", 0.5, 0.3333, 0.3609], ["C", 0.6667, 0.6667, 0.3609], ["C", 0.8333, 0.0, 0.3609], ["C", 0.6667, 0.1667, 0.3609], ["C", 0.8333, 0.5, 0.3609], ["C", 0.0, 0.8333, 0.3609], ["C", 0.0, 0.3333, 0.3609], ["H", 0.1667, 0.6667, 0.3378], ["H", 0.3333, 0.0, 0.3378], ["H", 0.1667, 0.1667, 0.3378], ["H", 0.3333, 0.5, 0.3378], ["H", 0.5, 0.8333, 0.3378], ["H", 0.5, 0.3333, 0.3378], ["H", 0.6667, 0.6667, 0.3378], ["H", 0.8333, 0.0, 0.3378], ["H", 0.6667, 0.1667, 0.3378], ["H", 0.8333, 0.5, 0.3378], ["H", 0.0, 0.8333, 0.3378], ["H", 0.0, 0.3333, 0.3378], ["Si", 0.9967, 0.5002, 0.9971], ["Si", 0.1624, 0.837, 0.0009], ["Si", 0.002, 0.0033, 0.0005], ["Si", 0.1645, 0.3352, 0.998], ["Si", 0.3346, 0.6692, 0.0026], ["Si", 0.3314, 0.171, 0.9984], ["Si", 0.4996, 0.5106, 0.9997], ["Si", 0.6677, 0.8372, 0.0036], ["Si", 0.4981, 0.0009, 0.0], ["Si", 0.6617, 0.3348, 0.9985], ["Si", 0.8325, 0.6708, 0.9986], ["Si", 0.8318, 0.171, 0.9984], ["C", 0.1646, 0.6684, 0.0122], ["C", 0.3317, 0.0034, 0.0129], ["C", 0.1665, 0.1699, 0.0131], ["C", 0.3313, 0.5012, 0.0137], ["C", 0.4991, 0.8364, 0.0152], ["C", 0.4979, 0.3393, 0.0119], ["C", 0.667, 0.669, 0.0144], ["C", 0.8356, 0.0057, 0.0131], ["C", 0.6644, 0.1695, 0.0131], ["C", 0.8312, 0.5011, 0.0118], ["C", 0.9975, 0.8353, 0.0144], ["C", 0.9986, 0.3364, 0.0123], ["Si", 0.1656, 0.6664, 0.0541], ["Si", 0.333, 0.0009, 0.0542], ["Si", 0.1668, 0.1672, 0.0541], ["Si", 0.3329, 0.4995, 0.0545], ["Si", 0.4997, 0.8341, 0.0554], ["Si", 0.4997, 0.3346, 0.0538], ["Si", 0.6669, 0.6663, 0.0548], ["Si", 0.8344, 0.0018, 0.0545], ["Si", 0.6667, 0.1677, 0.054], ["Si", 0.833, 0.4998, 0.0535], ["Si", 0.9994, 0.8336, 0.0547], ["Si", 0.9995, 0.334, 0.0536], ["C", 0.1667, 0.5, 0.0679], ["C", 0.3333, 0.8333, 0.0679], ["C", 0.1667, 1.0, 0.0679], ["C", 0.3333, 0.3333, 0.0679], ["C", 0.5, 0.6667, 0.0679], ["C", 0.5, 0.1667, 0.0679], ["C", 0.6667, 0.5, 0.0679], ["C", 0.8333, 0.8333, 0.0679], ["C", 0.6667, 1.0, 0.0679], ["C", 0.8333, 0.3333, 0.0679], ["C", 0.0, 0.6667, 0.0679], ["C", 0.0, 0.1667, 0.0679], ["Si", 0.1667, 0.5, 0.1088], ["Si", 0.3333, 0.8333, 0.1088], ["Si", 0.1667, 1.0, 0.1088], ["Si", 0.3333, 0.3333, 0.1088], ["Si", 0.5, 0.6667, 0.1088], ["Si", 0.5, 0.1667, 0.1088], ["Si", 0.6667, 0.5, 0.1088], ["Si", 0.8333, 0.8333, 0.1088], ["Si", 0.6667, 1.0, 0.1088], ["Si", 0.8333, 0.3333, 0.1088], ["Si", 0.0, 0.6667, 0.1088], ["Si", 0.0, 0.1667, 0.1088], ["C", 0.1667, 0.6667, 0.1224], ["C", 0.3333, 0.0, 0.1224], ["C", 0.1667, 0.1667, 0.1224], ["C", 0.3333, 0.5, 0.1224], ["C", 0.5, 0.8333, 0.1224], ["C", 0.5, 0.3333, 0.1224], ["C", 0.6667, 0.6667, 0.1224], ["C", 0.8333, 0.0, 0.1224], ["C", 0.6667, 0.1667, 0.1224], ["C", 0.8333, 0.5, 0.1224], ["C", 0.0, 0.8333, 0.1224], ["C", 0.0, 0.3333, 0.1224], ["Si", 0.1667, 0.6667, 0.1632], ["Si", 0.3333, 0.0, 0.1632], ["Si", 0.1667, 0.1667, 0.1632], ["Si", 0.3333, 0.5, 0.1632], ["Si", 0.5, 0.8333, 0.1632], ["Si", 0.5, 0.3333, 0.1632], ["Si", 0.6667, 0.6667, 0.1632], ["Si", 0.8333, 0.0, 0.1632], ["Si", 0.6667, 0.1667, 0.1632], ["Si", 0.8333, 0.5, 0.1632], ["Si", 0.0, 0.8333, 0.1632], ["Si", 0.0, 0.3333, 0.1632], ["C", 1.0, 0.5, 0.1767], ["C", 0.1667, 0.8333, 0.1767], ["C", 0.0, 0.0, 0.1767], ["C", 0.1667, 0.3333, 0.1767], ["C", 0.3333, 0.6667, 0.1767], ["C", 0.3333, 0.1667, 0.1767], ["C", 0.5, 0.5, 0.1767], ["C", 0.6667, 0.8333, 0.1767], ["C", 0.5, 1.0, 0.1767], ["C", 0.6667, 0.3333, 0.1767], ["C", 0.8333, 0.6667, 0.1767], ["C", 0.8333, 0.1667, 0.1767], ["Si", 1.0, 0.5, 0.2176], ["Si", 0.1667, 0.8333, 0.2176], ["Si", 0.0, 0.0, 0.2176], ["Si", 0.1667, 0.3333, 0.2176], ["Si", 0.3333, 0.6667, 0.2176], ["Si", 0.3333, 0.1667, 0.2176], ["Si", 0.5, 0.5, 0.2176], ["Si", 0.6667, 0.8333, 0.2176], ["Si", 0.5, 1.0, 0.2176], ["Si", 0.6667, 0.3333, 0.2176], ["Si", 0.8333, 0.6667, 0.2176], ["Si", 0.8333, 0.1667, 0.2176], ["C", 0.1667, 0.6667, 0.2313], ["C", 0.3333, 0.0, 0.2313], ["C", 0.1667, 0.1667, 0.2313], ["C", 0.3333, 0.5, 0.2313], ["C", 0.5, 0.8333, 0.2313], ["C", 0.5, 0.3333, 0.2313], ["C", 0.6667, 0.6667, 0.2313], ["C", 0.8333, 0.0, 0.2313], ["C", 0.6667, 0.1667, 0.2313], ["C", 0.8333, 0.5, 0.2313], ["C", 0.0, 0.8333, 0.2313], ["C", 0.0, 0.3333, 0.2313], ["H", 0.1667, 0.6667, 0.2544], ["H", 0.3333, 0.0, 0.2544], ["H", 0.1667, 0.1667, 0.2544], ["H", 0.3333, 0.5, 0.2544], ["H", 0.5, 0.8333, 0.2544], ["H", 0.5, 0.3333, 0.2544], ["H", 0.6667, 0.6667, 0.2544], ["H", 0.8333, 0.0, 0.2544], ["H", 0.6667, 0.1667, 0.2544], ["H", 0.8333, 0.5, 0.2544], ["H", 0.0, 0.8333, 0.2544], ["H", 0.0, 0.3333, 0.2544], ["O", 0.4003, 0.5286, 0.8655], ["O", 0.4967, 0.331, 0.8706], ["Si", 0.991, 0.836, 0.9501], ["Mg", 0.0773, 0.3844, 0.6617], ["Si", 0.5079, 0.7014, 0.9506], ["Mg", 0.7487, 0.0909, 0.8778], ["Mg", 0.6753, 0.5167, 0.9387], ["O", 0.1396, 0.829, 0.9648], ["O", 0.4227, 0.1639, 0.7513], ["Si", 0.5961, 0.2703, 0.7488], ["Si", 0.0087, 0.8571, 0.7025], ["Mg", 0.6299, 0.2579, 0.8841], ["O", 0.4346, 0.9098, 0.7088], ["Mg", 0.7476, 0.2393, 0.8131], ["N", 0.4951, 0.5044, 0.6328], ["O", 0.3358, 0.6476, 0.6258], ["O", 0.0612, 0.0149, 0.7192], ["Mg", 0.1441, 0.1563, 0.6462], ["Mg", 0.9328, 0.9082, 0.8775], ["N", 0.1638, 0.8183, 0.7837], ["N", 0.1387, 0.1409, 0.7763], ["O", 0.6389, 0.0295, 0.8143], ["N", 0.5307, 0.788, 0.9201], ["N", 0.1999, 0.7479, 0.9054], ["N", 0.1868, 0.3488, 0.6279], ["Mg", 0.6476, 0.902, 0.783], ["O", 0.1584, 0.8347, 0.6243], ["O", 0.3551, 0.55, 0.7347], ["O", 0.7737, 0.4482, 0.9095], ["N", 0.2837, 0.51, 0.6755], ["O", 0.7344, 0.7376, 0.8636], ["O", 0.3196, 0.1494, 0.815], ["Mg", 0.0921, 0.2621, 0.8714], ["N", 0.6832, 0.3453, 0.6304], ["Mg", 0.3432, 0.1262, 0.8567], ["Mg", 0.3163, 0.9818, 0.6537], ["O", 0.0154, 0.9932, 0.9642], ["O", 0.6107, 0.4288, 0.7425], ["Si", 0.0045, 0.1756, 0.7669], ["Si", 0.5376, 0.0686, 0.6979], ["N", 0.9342, 0.6018, 0.8599], ["O", 0.4315, 0.8263, 0.7726], ["Mg", 0.7182, 0.5358, 0.8678], ["Mg", 0.9401, 0.9066, 0.7818], ["O", 0.6685, 0.055, 0.6782], ["Mg", 0.6653, 0.6833, 0.6611], ["N", 0.8398, 0.6883, 0.9618], ["O", 0.8536, 0.0309, 0.7734], ["O", 0.1688, 0.3323, 0.9636], ["Mg", 0.4463, 0.6097, 0.7796], ["Si", 0.6694, 0.0107, 0.6433], ["Mg", 0.4203, 0.8712, 0.9001], ["O", 0.7909, 0.2894, 0.8565], ["O", 0.9812, 0.4674, 0.6272], ["O", 0.3512, 0.6745, 0.9662], ["O", 0.8848, 0.3526, 0.675], ["Si", 0.9392, 0.4551, 0.8488], ["N", 0.0158, 0.8572, 0.9142], ["O", 0.512, 0.9975, 0.6288], ["Si", 0.0553, 0.4837, 0.7881], ["Si", 0.181, 0.8948, 0.8994], ["Si", 0.1025, 0.1771, 0.7097], ["O", 0.6586, 0.1354, 0.9127], ["O", 0.6894, 0.2921, 0.7772], ["Mg", 0.4533, 0.7715, 0.7328], ["O", 0.6495, 0.3313, 0.9625], ["O", 0.8802, 0.7011, 0.7654], ["O", 0.6948, 0.5539, 0.8228], ["Si", 0.0213, 0.8435, 0.6398], ["O", 0.5556, 0.8926, 0.8656], ["Mg", 0.7758, 0.5046, 0.7898], ["O", 0.01, 0.9813, 0.6246], ["Si", 0.5141, 0.9655, 0.8388], ["Mg", 0.4683, 0.1303, 0.9416], ["Mg", 0.1982, 0.2062, 0.9395], ["O", 0.6514, 0.1938, 0.7222], ["O", 0.2596, 0.2923, 0.8989], ["O", 0.8341, 0.7603, 0.697], ["O", 0.0706, 0.779, 0.7246], ["O", 0.022, 0.553, 0.7583], ["O", 0.8669, 0.7012, 0.6293], ["Mg", 0.662, 0.997, 0.9425], ["Si", 0.0378, 0.7145, 0.7575], ["O", 0.9047, 0.8367, 0.821], ["Si", 0.2531, 0.2515, 0.8052], ["O", 0.3423, 0.0388, 0.9066], ["O", 0.9973, 0.2114, 0.7309], ["O", 0.5078, 0.0962, 0.8547], ["O", 0.0733, 0.4347, 0.8608], ["Mg", 0.811, 0.3264, 0.9399], ["O", 0.5545, 0.5275, 0.9068], ["N", 0.6739, 0.8591, 0.6337], ["O", 0.9212, 0.082, 0.8794], ["O", 0.466, 0.1402, 0.6779], ["O", 0.6146, 0.7438, 0.81], ["O", 0.186, 0.2894, 0.8327], ["O", 0.3255, 0.1559, 0.6293], ["O", 0.3525, 0.8542, 0.8256], ["O", 0.0009, 0.5037, 0.9612], ["Mg", 0.2513, 0.5023, 0.8379], ["O", 0.3338, 0.1725, 0.9629], ["O", 0.616, 0.7552, 0.7504], ["O", 0.2775, 0.3001, 0.7124], ["N", 0.1014, 0.9091, 0.671], ["O", 0.0252, 0.323, 0.7798], ["O", 0.1507, 0.9369, 0.8652], ["O", 0.539, 0.549, 0.6951], ["Mg", 0.5586, 0.7113, 0.8832], ["Si", 0.3684, 0.4904, 0.7034], ["Mg", 0.2772, 0.04, 0.7787], ["Mg", 0.8387, 0.211, 0.705], ["Mg", 0.1858, 0.6787, 0.9464], ["Si", 0.2929, 0.7708, 0.7942], ["O", 0.6514, 0.8338, 0.9683], ["Mg", 0.3829, 0.3293, 0.7503], ["Si", 0.4199, 0.4152, 0.8865], ["O", 0.0445, 0.1895, 0.6785], ["Si", 0.3367, 0.5061, 0.6413], ["Si", 0.7311, 0.7191, 0.8277], ["O", 0.8202, 0.1683, 0.9632], ["O", 0.3719, 0.401, 0.7885], ["N", 0.2309, 0.5903, 0.7992], ["O", 0.5114, 0.5521, 0.9634], ["Mg", 0.0523, 0.779, 0.8348], ["Mg", 0.5063, 0.3155, 0.6514], ["N", 0.9233, 0.454, 0.8115], ["Mg", 0.9748, 0.6177, 0.9014], ["Mg", 0.6886, 0.6433, 0.7294], ["O", 0.4971, 0.9953, 0.9648], ["N", 0.8141, 0.1706, 0.6291], ["Si", 0.8258, 0.3339, 0.642]]}, "structure_after_r2scan": {"lattice_angstrom": [[9.228, 5.328, 0.0], [-9.228, 5.328, 0.0], [0.0, 0.0, 46.278]], "sites_fractional": [["Si", 0.9996, 0.495, 0.592], ["Si", 0.1692, 0.8313, 0.5888], ["Si", 0.0014, 0.9985, 0.5893], ["Si", 0.1706, 0.3361, 0.5921], ["Si", 0.3364, 0.6638, 0.5917], ["Si", 0.3349, 0.1666, 0.5941], ["Si", 0.5026, 0.5011, 0.5944], ["Si", 0.6692, 0.8357, 0.5958], ["Si", 0.5043, 0.9992, 0.5923], ["Si", 0.668, 0.3343, 0.5946], ["Si", 0.8381, 0.6689, 0.5921], ["Si", 0.8339, 0.1671, 0.5919], ["C", 0.1676, 0.6631, 0.5789], ["C", 0.3374, 0.0011, 0.5794], ["C", 0.1693, 0.1666, 0.5789], ["C", 0.3376, 0.5, 0.5777], ["C", 0.5025, 0.8327, 0.5792], ["C", 0.5012, 0.3331, 0.5805], ["C", 0.6704, 0.6689, 0.5807], ["C", 0.8342, 0.9996, 0.5791], ["C", 0.667, 0.1676, 0.5785], ["C", 0.8351, 0.5011, 0.5794], ["C", 0.0018, 0.832, 0.5769], ["C", 0.0014, 0.3318, 0.5782], ["Si", 0.1665, 0.665, 0.5376], ["Si", 0.335, 0.0012, 0.5379], ["Si", 0.1677, 0.1673, 0.5378], ["Si", 0.3345, 0.4999, 0.5377], ["Si", 0.501, 0.8331, 0.5382], ["Si", 0.5, 0.3331, 0.5388], ["Si", 0.6668, 0.6672, 0.5387], ["Si", 0.8327, 0.9998, 0.538], ["Si", 0.6663, 0.167, 0.538], ["Si", 0.8331, 0.4999, 0.5382], ["Si", 0.9995, 0.8324, 0.5367], ["Si", 0.0, 0.3328, 0.5377], ["C", 0.1667, 0.5, 0.5243], ["C", 0.3333, 0.8333, 0.5243], ["C", 0.1667, 1.0, 0.5243], ["C", 0.3333, 0.3333, 0.5243], ["C", 0.5, 0.6667, 0.5243], ["C", 0.5, 0.1667, 0.5243], ["C", 0.6667, 0.5, 0.5243], ["C", 0.8333, 0.8333, 0.5243], ["C", 0.6667, 1.0, 0.5243], ["C", 0.8333, 0.3333, 0.5243], ["C", 0.0, 0.6667, 0.5243], ["C", 0.0, 0.1667, 0.5243], ["Si", 0.1667, 0.5, 0.4834], ["Si", 0.3333, 0.8333, 0.4834], ["Si", 0.1667, 1.0, 0.4834], ["Si", 0.3333, 0.3333, 0.4834], ["Si", 0.5, 0.6667, 0.4834], ["Si", 0.5, 0.1667, 0.4834], ["Si", 0.6667, 0.5, 0.4834], ["Si", 0.8333, 0.8333, 0.4834], ["Si", 0.6667, 1.0, 0.4834], ["Si", 0.8333, 0.3333, 0.4834], ["Si", 0.0, 0.6667, 0.4834], ["Si", 0.0, 0.1667, 0.4834], ["C", 0.1667, 0.6667, 0.4697], ["C", 0.3333, 0.0, 0.4697], ["C", 0.1667, 0.1667, 0.4697], ["C", 0.3333, 0.5, 0.4697], ["C", 0.5, 0.8333, 0.4697], ["C", 0.5, 0.3333, 0.4697], ["C", 0.6667, 0.6667, 0.4697], ["C", 0.8333, 0.0, 0.4697], ["C", 0.6667, 0.1667, 0.4697], ["C", 0.8333, 0.5, 0.4697], ["C", 0.0, 0.8333, 0.4697], ["C", 0.0, 0.3333, 0.4697], ["Si", 0.1667, 0.6667, 0.4289], ["Si", 0.3333, 0.0, 0.4289], ["Si", 0.1667, 0.1667, 0.4289], ["Si", 0.3333, 0.5, 0.4289], ["Si", 0.5, 0.8333, 0.4289], ["Si", 0.5, 0.3333, 0.4289], ["Si", 0.6667, 0.6667, 0.4289], ["Si", 0.8333, 0.0, 0.4289], ["Si", 0.6667, 0.1667, 0.4289], ["Si", 0.8333, 0.5, 0.4289], ["Si", 0.0, 0.8333, 0.4289], ["Si", 0.0, 0.3333, 0.4289], ["C", 1.0, 0.5, 0.4155], ["C", 0.1667, 0.8333, 0.4155], ["C", 0.0, 0.0, 0.4155], ["C", 0.1667, 0.3333, 0.4155], ["C", 0.3333, 0.6667, 0.4155], ["C", 0.3333, 0.1667, 0.4155], ["C", 0.5, 0.5, 0.4155], ["C", 0.6667, 0.8333, 0.4155], ["C", 0.5, 1.0, 0.4155], ["C", 0.6667, 0.3333, 0.4155], ["C", 0.8333, 0.6667, 0.4155], ["C", 0.8333, 0.1667, 0.4155], ["Si", 1.0, 0.5, 0.3745], ["Si", 0.1667, 0.8333, 0.3745], ["Si", 0.0, 0.0, 0.3745], ["Si", 0.1667, 0.3333, 0.3745], ["Si", 0.3333, 0.6667, 0.3745], ["Si", 0.3333, 0.1667, 0.3745], ["Si", 0.5, 0.5, 0.3745], ["Si", 0.6667, 0.8333, 0.3745], ["Si", 0.5, 1.0, 0.3745], ["Si", 0.6667, 0.3333, 0.3745], ["Si", 0.8333, 0.6667, 0.3745], ["Si", 0.8333, 0.1667, 0.3745], ["C", 0.1667, 0.6667, 0.3609], ["C", 0.3333, 0.0, 0.3609], ["C", 0.1667, 0.1667, 0.3609], ["C", 0.3333, 0.5, 0.3609], ["C", 0.5, 0.8333, 0.3609], ["C", 0.5, 0.3333, 0.3609], ["C", 0.6667, 0.6667, 0.3609], ["C", 0.8333, 0.0, 0.3609], ["C", 0.6667, 0.1667, 0.3609], ["C", 0.8333, 0.5, 0.3609], ["C", 0.0, 0.8333, 0.3609], ["C", 0.0, 0.3333, 0.3609], ["H", 0.1667, 0.6667, 0.3378], ["H", 0.3333, 0.0, 0.3378], ["H", 0.1667, 0.1667, 0.3378], ["H", 0.3333, 0.5, 0.3378], ["H", 0.5, 0.8333, 0.3378], ["H", 0.5, 0.3333, 0.3378], ["H", 0.6667, 0.6667, 0.3378], ["H", 0.8333, 0.0, 0.3378], ["H", 0.6667, 0.1667, 0.3378], ["H", 0.8333, 0.5, 0.3378], ["H", 0.0, 0.8333, 0.3378], ["H", 0.0, 0.3333, 0.3378], ["Si", 0.9981, 0.4991, 0.9974], ["Si", 0.1633, 0.8357, 0.0011], ["Si", 0.0023, 0.0013, 0.0004], ["Si", 0.1647, 0.3333, 0.9982], ["Si", 0.3361, 0.6681, 0.0025], ["Si", 0.3321, 0.1696, 0.9987], ["Si", 0.4999, 0.5085, 0.9997], ["Si", 0.6674, 0.8353, 0.0035], ["Si", 0.4984, 0.9997, 0.0001], ["Si", 0.6625, 0.3333, 0.9987], ["Si", 0.8326, 0.6691, 0.9989], ["Si", 0.8319, 0.1691, 0.9986], ["C", 0.1661, 0.6676, 0.0123], ["C", 0.3322, 0.0021, 0.013], ["C", 0.1665, 0.1681, 0.0132], ["C", 0.3316, 0.4997, 0.0137], ["C", 0.4997, 0.8355, 0.0153], ["C", 0.4987, 0.3382, 0.012], ["C", 0.667, 0.6677, 0.0145], ["C", 0.8358, 0.0038, 0.013], ["C", 0.6649, 0.1681, 0.0132], ["C", 0.8319, 0.4999, 0.012], ["C", 0.9982, 0.8341, 0.0145], ["C", 0.9989, 0.3348, 0.0124], ["Si", 0.166, 0.6662, 0.0541], ["Si", 0.333, 0.0006, 0.0541], ["Si", 0.1667, 0.1668, 0.054], ["Si", 0.333, 0.4992, 0.0544], ["Si", 0.4997, 0.8339, 0.0553], ["Si", 0.4997, 0.3345, 0.0537], ["Si", 0.6668, 0.666, 0.0547], ["Si", 0.8345, 0.0014, 0.0543], ["Si", 0.6666, 0.1673, 0.0539], ["Si", 0.833, 0.4994, 0.0534], ["Si", 0.9994, 0.8334, 0.0547], ["Si", 0.9994, 0.3335, 0.0535], ["C", 0.1667, 0.5, 0.0679], ["C", 0.3333, 0.8333, 0.0679], ["C", 0.1667, 1.0, 0.0679], ["C", 0.3333, 0.3333, 0.0679], ["C", 0.5, 0.6667, 0.0679], ["C", 0.5, 0.1667, 0.0679], ["C", 0.6667, 0.5, 0.0679], ["C", 0.8333, 0.8333, 0.0679], ["C", 0.6667, 1.0, 0.0679], ["C", 0.8333, 0.3333, 0.0679], ["C", 0.0, 0.6667, 0.0679], ["C", 0.0, 0.1667, 0.0679], ["Si", 0.1667, 0.5, 0.1088], ["Si", 0.3333, 0.8333, 0.1088], ["Si", 0.1667, 1.0, 0.1088], ["Si", 0.3333, 0.3333, 0.1088], ["Si", 0.5, 0.6667, 0.1088], ["Si", 0.5, 0.1667, 0.1088], ["Si", 0.6667, 0.5, 0.1088], ["Si", 0.8333, 0.8333, 0.1088], ["Si", 0.6667, 1.0, 0.1088], ["Si", 0.8333, 0.3333, 0.1088], ["Si", 0.0, 0.6667, 0.1088], ["Si", 0.0, 0.1667, 0.1088], ["C", 0.1667, 0.6667, 0.1224], ["C", 0.3333, 0.0, 0.1224], ["C", 0.1667, 0.1667, 0.1224], ["C", 0.3333, 0.5, 0.1224], ["C", 0.5, 0.8333, 0.1224], ["C", 0.5, 0.3333, 0.1224], ["C", 0.6667, 0.6667, 0.1224], ["C", 0.8333, 0.0, 0.1224], ["C", 0.6667, 0.1667, 0.1224], ["C", 0.8333, 0.5, 0.1224], ["C", 0.0, 0.8333, 0.1224], ["C", 0.0, 0.3333, 0.1224], ["Si", 0.1667, 0.6667, 0.1632], ["Si", 0.3333, 0.0, 0.1632], ["Si", 0.1667, 0.1667, 0.1632], ["Si", 0.3333, 0.5, 0.1632], ["Si", 0.5, 0.8333, 0.1632], ["Si", 0.5, 0.3333, 0.1632], ["Si", 0.6667, 0.6667, 0.1632], ["Si", 0.8333, 0.0, 0.1632], ["Si", 0.6667, 0.1667, 0.1632], ["Si", 0.8333, 0.5, 0.1632], ["Si", 0.0, 0.8333, 0.1632], ["Si", 0.0, 0.3333, 0.1632], ["C", 1.0, 0.5, 0.1767], ["C", 0.1667, 0.8333, 0.1767], ["C", 0.0, 0.0, 0.1767], ["C", 0.1667, 0.3333, 0.1767], ["C", 0.3333, 0.6667, 0.1767], ["C", 0.3333, 0.1667, 0.1767], ["C", 0.5, 0.5, 0.1767], ["C", 0.6667, 0.8333, 0.1767], ["C", 0.5, 1.0, 0.1767], ["C", 0.6667, 0.3333, 0.1767], ["C", 0.8333, 0.6667, 0.1767], ["C", 0.8333, 0.1667, 0.1767], ["Si", 1.0, 0.5, 0.2176], ["Si", 0.1667, 0.8333, 0.2176], ["Si", 0.0, 0.0, 0.2176], ["Si", 0.1667, 0.3333, 0.2176], ["Si", 0.3333, 0.6667, 0.2176], ["Si", 0.3333, 0.1667, 0.2176], ["Si", 0.5, 0.5, 0.2176], ["Si", 0.6667, 0.8333, 0.2176], ["Si", 0.5, 1.0, 0.2176], ["Si", 0.6667, 0.3333, 0.2176], ["Si", 0.8333, 0.6667, 0.2176], ["Si", 0.8333, 0.1667, 0.2176], ["C", 0.1667, 0.6667, 0.2313], ["C", 0.3333, 0.0, 0.2313], ["C", 0.1667, 0.1667, 0.2313], ["C", 0.3333, 0.5, 0.2313], ["C", 0.5, 0.8333, 0.2313], ["C", 0.5, 0.3333, 0.2313], ["C", 0.6667, 0.6667, 0.2313], ["C", 0.8333, 0.0, 0.2313], ["C", 0.6667, 0.1667, 0.2313], ["C", 0.8333, 0.5, 0.2313], ["C", 0.0, 0.8333, 0.2313], ["C", 0.0, 0.3333, 0.2313], ["H", 0.1667, 0.6667, 0.2544], ["H", 0.3333, 0.0, 0.2544], ["H", 0.1667, 0.1667, 0.2544], ["H", 0.3333, 0.5, 0.2544], ["H", 0.5, 0.8333, 0.2544], ["H", 0.5, 0.3333, 0.2544], ["H", 0.6667, 0.6667, 0.2544], ["H", 0.8333, 0.0, 0.2544], ["H", 0.6667, 0.1667, 0.2544], ["H", 0.8333, 0.5, 0.2544], ["H", 0.0, 0.8333, 0.2544], ["H", 0.0, 0.3333, 0.2544], ["O", 0.4113, 0.5244, 0.8644], ["O", 0.4938, 0.3145, 0.8709], ["Si", 0.9917, 0.8309, 0.9503], ["Mg", 0.0821, 0.3859, 0.6632], ["Si", 0.5094, 0.6971, 0.9503], ["Mg", 0.7556, 0.0808, 0.8774], ["Mg", 0.6809, 0.5126, 0.9387], ["O", 0.1399, 0.8255, 0.9651], ["O", 0.4174, 0.1348, 0.7531], ["Si", 0.5897, 0.243, 0.75], ["Si", 0.0003, 0.8367, 0.7022], ["Mg", 0.6293, 0.2423, 0.882], ["O", 0.4515, 0.8857, 0.71], ["Mg", 0.7824, 0.2298, 0.8097], ["N", 0.4984, 0.5075, 0.6318], ["O", 0.333, 0.6447, 0.6268], ["O", 0.0374, 0.9893, 0.7195], ["Mg", 0.1448, 0.1572, 0.6473], ["Mg", 0.9429, 0.9055, 0.8787], ["N", 0.1689, 0.7905, 0.7815], ["N", 0.1615, 0.1588, 0.7745], ["O", 0.6422, 0.025, 0.8139], ["N", 0.5327, 0.7812, 0.9195], ["N", 0.2089, 0.7474, 0.9055], ["N", 0.1872, 0.3483, 0.6287], ["Mg", 0.6463, 0.9014, 0.7837], ["O", 0.1585, 0.8337, 0.6246], ["O", 0.3902, 0.5186, 0.7337], ["O", 0.78, 0.4403, 0.9098], ["N", 0.2957, 0.5007, 0.6768], ["O", 0.7498, 0.7407, 0.863], ["O", 0.3119, 0.1251, 0.8151], ["Mg", 0.0999, 0.2569, 0.8713], ["N", 0.6823, 0.3428, 0.6318], ["Mg", 0.3388, 0.1116, 0.8567], ["Mg", 0.3182, 0.9824, 0.6533], ["O", 0.016, 0.989, 0.9642], ["O", 0.5997, 0.3964, 0.7419], ["Si", 0.0046, 0.1551, 0.7686], ["Si", 0.5389, 0.0468, 0.699], ["N", 0.9377, 0.5923, 0.8605], ["O", 0.4395, 0.7878, 0.7712], ["Mg", 0.7253, 0.5306, 0.8704], ["Mg", 0.8277, 0.8077, 0.7746], ["O", 0.6729, 0.0474, 0.678], ["Mg", 0.6801, 0.6775, 0.6562], ["N", 0.8402, 0.6851, 0.9622], ["O", 0.8549, 0.006, 0.7736], ["O", 0.1687, 0.3287, 0.9638], ["Mg", 0.4657, 0.5925, 0.7798], ["Si", 0.6714, 0.007, 0.643], ["Mg", 0.4315, 0.8752, 0.8987], ["O", 0.7951, 0.2765, 0.855], ["O", 0.9804, 0.4661, 0.6276], ["O", 0.3544, 0.6728, 0.9663], ["O", 0.8859, 0.3483, 0.6756], ["Si", 0.9426, 0.4471, 0.8484], ["N", 0.0168, 0.8477, 0.9146], ["O", 0.5136, 0.9944, 0.6289], ["Si", 0.054, 0.4622, 0.7876], ["Si", 0.1822, 0.8891, 0.8995], ["Si", 0.0904, 0.1553, 0.7106], ["O", 0.6513, 0.1184, 0.9114], ["O", 0.6889, 0.273, 0.7779], ["Mg", 0.473, 0.7422, 0.7312], ["O", 0.6519, 0.3293, 0.9627], ["O", 0.8701, 0.6511, 0.7639], ["O", 0.6899, 0.5363, 0.8256], ["Si", 0.022, 0.8425, 0.64], ["O", 0.5684, 0.883, 0.864], ["Mg", 0.7655, 0.4789, 0.7924], ["O", 0.0129, 0.9818, 0.6252], ["Si", 0.5161, 0.9512, 0.838], ["Mg", 0.4668, 0.1269, 0.9414], ["Mg", 0.2018, 0.2054, 0.9396], ["O", 0.6506, 0.17, 0.7237], ["O", 0.2676, 0.2968, 0.8997], ["O", 0.8269, 0.7317, 0.6949], ["O", 0.0619, 0.7585, 0.7242], ["O", 0.0302, 0.5263, 0.7561], ["O", 0.8652, 0.7014, 0.6292], ["Mg", 0.661, 0.9924, 0.9427], ["Si", 0.0359, 0.6846, 0.7566], ["O", 0.907, 0.8085, 0.8154], ["Si", 0.2663, 0.2442, 0.8055], ["O", 0.3363, 0.039, 0.9071], ["O", 0.9974, 0.2002, 0.7329], ["O", 0.4932, 0.0661, 0.8564], ["O", 0.0778, 0.4258, 0.8598], ["Mg", 0.8163, 0.3268, 0.941], ["O", 0.5686, 0.5235, 0.9049], ["N", 0.6766, 0.8567, 0.6331], ["O", 0.9311, 0.0786, 0.8808], ["O", 0.4622, 0.1176, 0.6804], ["O", 0.6389, 0.7391, 0.8067], ["O", 0.1971, 0.2801, 0.8332], ["O", 0.3279, 0.1575, 0.6305], ["O", 0.3633, 0.8299, 0.823], ["O", 0.0036, 0.5024, 0.9616], ["Mg", 0.2576, 0.4913, 0.8373], ["O", 0.3353, 0.1709, 0.9633], ["O", 0.6455, 0.7333, 0.7491], ["O", 0.2687, 0.2666, 0.7109], ["N", 0.0982, 0.9007, 0.6717], ["O", 0.9883, 0.2832, 0.7845], ["O", 0.1469, 0.9245, 0.8651], ["O", 0.5331, 0.4782, 0.69], ["Mg", 0.5675, 0.7068, 0.8827], ["Si", 0.3746, 0.451, 0.7016], ["Mg", 0.256, 0.0141, 0.7786], ["Mg", 0.8423, 0.2015, 0.7048], ["Mg", 0.1913, 0.678, 0.9464], ["Si", 0.2967, 0.743, 0.7919], ["O", 0.6504, 0.8302, 0.9682], ["Mg", 0.3735, 0.3044, 0.7514], ["Si", 0.4272, 0.4096, 0.8856], ["O", 0.034, 0.1797, 0.6799], ["Si", 0.3405, 0.5047, 0.6415], ["Si", 0.7426, 0.7068, 0.8279], ["O", 0.8191, 0.1654, 0.9634], ["O", 0.3993, 0.3916, 0.7908], ["N", 0.232, 0.5617, 0.7975], ["O", 0.5125, 0.5481, 0.9632], ["Mg", 0.0518, 0.7637, 0.8333], ["Mg", 0.5154, 0.326, 0.6565], ["N", 0.9315, 0.4558, 0.8112], ["Mg", 0.9845, 0.6095, 0.9014], ["Mg", 0.6825, 0.5937, 0.7255], ["O", 0.4974, 0.994, 0.965], ["N", 0.8147, 0.1685, 0.6293], ["Si", 0.8263, 0.3309, 0.6426]]}, "definitions": "The barrier for holes is the channel's valence edge less the insulator's, and that for electrons is the insulator's conduction edge less the channel's. By our own rule, the glass's valence edge passes over one filled level for every 20 anions, which in oxides usually puts it 0.2 to 0.7 eV under the highest, and with nitrogen can put it further. Its conduction edge passes over up to as many empty levels that are spread over fewer than ten atoms.", "run_times": ["r²SCAN and HSE06 on the channel's crystal (8 atoms): 8 s on 16 vCPUs (Intel Xeon).", "melt, quench and vibrations of the glass with PET-MAD, 6 runs (125 atoms): 2,626 to 3,524 s each on 4 vCPUs (AMD EPYC).", "r²SCAN relaxation of the glass in the DFT code, 6 runs (125 atoms): 134 to 455 s each on 16 vCPUs (AMD EPYC, Intel Xeon).", "levels of the glass in the DFT code, once with HSE06 and twice with dielectric-dependent PBE0, 6 runs (125 atoms): 234 to 472 s each on 16 vCPUs (AMD EPYC, Intel Xeon).", "melt and quench of the insulator on the channel with PET-MAD, 10 runs (299 atoms): 787 to 2,146 s each on 16 vCPUs (AMD EPYC, Intel Xeon).", "r²SCAN relaxation of the stack in the DFT code, 10 runs (395 atoms): 208 to 486 s each on 16 vCPUs (Intel Xeon)."]}